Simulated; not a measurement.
{"step": "RuCp2* → Ru(cyclo[CCHCHCHCH])(Cp)* + H*", "covered_by": "(Cp)*, 3 in the cell, or 1.9 a nm²", "abbreviations": {"Cp": "cyclopentadienyl, C5H5"}, "face": "Ru(0001)", "about": "Part of a network of reactions for the thermal atomic layer deposition of Ru on itself. The slab was cut from the crystal at rev-vdW-DF2's lattice (a = 2.711, c = 4.276 Å), and is 6.4 Å thick, with its lowest 50% of atoms held. In rev-vdW-DF2's tests of this slab with Cl, CO and an adatom, a finer k-mesh than the energies' moved an energy of adsorption by up to 0.01 eV (0.5%), a wider cell (where the site was the same) by 0.01 eV (0.6%), and more held layers by 0.07 eV (3.3%), where the percentages are of those energies' mean size.", "method": "Plane-wave PAW DFT in our DFT code. rev-vdW-DF2 made the structures and vibrations, from starts that learned potentials proposed, and r²SCAN+rVV10, optB88-vdW and RPBE are single points on those structures. optB88-vdW is close kin to rev-vdW-DF2, so their agreement shows little. RPBE has no dispersion, so it binds large fragments too weakly, to the slab and to each other. A star marks what is adsorbed. Energies are electronic, with no zero-point energy unless they say so. PET-MAD ran with D3 dispersion. The slab is Ru100, with its lowest 50 atoms held, in a cell of 1.59 nm² by 27.5 Å, with a dipole correction. Its k-mesh is 2×2 shifted for structures and 3×3 shifted for energies, which are extrapolated from a Gaussian smearing of 0.2 eV. Each energy had a search for lower electronic states. rev-vdW-DF2's also tested for a magnet, and the other methods have spin only where it found one. In a bond or a structure the slab's atoms are marked (s) and the layer's (l), and z is from the slab's highest atom under the layer alone. Atoms count as bonded within 1.22 times the sum of their covalent radii plus 0.1 Å, and hollows of different stacking aren't told apart. Wavenumbers are with the slab held still, so by the reduced mass the stretch of a bond to one of its atoms is too low, by up to about half where that atom is much the lighter. The layer is held still too, so the stretch of a heavy atom's bond to one of its light atoms can be several times too low. The layer's copies are spectators, and whatever the equation names is added to them. Every structure has that same count, which stay whole on the slab but are arranged anew, and its energy is taken against the layer alone, as its own search arranged it, which needn't be the lowest way. What is added can squeeze the spectators into the rest of a small cell, which can cost more than on a wide face at this coverage. Only a metal atom that is added, bare or in a complex, may bond to spectators, and not if one of its ligands is their like. Any other bond to one counts as another species, and so as another step. Whether such a layer would form, or last at a process's temperature, isn't tested here. Each reactant and product is at its lowest found, in a cell of its own with the whole layer. But RuCp2* was sought by landing the free molecule, so a lower form may lie behind a barrier. A path may pass through such a form, and the values still count from the given one.", "the_layer_alone_in_rev-vdW-DF2": {"copies_by_their_bonds": {"C to 1 Ru (×5)": 3}}, "search": "The learned potential PET-MAD began 18 scans and 40 guesses with the bonds half made, tried tops in 80 further arrangements of the spectators, and refined the lowest. DFT tried 3 of its lowest paths, and a lower one may exist. Moves between sites, of the spectators too, are taken to be faster than the step.", "known_errors": ["Against 15 barriers of small molecules on Ru, Rh, Ir and NiAl, derived from measurements (three are those of functionals that match molecular beams, one of them RPBE), the mean absolute error was 0.41 eV (46% of the mean size) in rev-vdW-DF2, 0.50 (55%) in r²SCAN+rVV10, 0.35 (39%) in optB88-vdW and 0.16 (18%) in RPBE. On average rev-vdW-DF2 put the 7 from the gas 0.56 eV (77%) too low, the 5 splittings on the surface 0.29 eV (31%) too low and the 3 recombinations 0.28 eV (22%) too high. In rev-vdW-DF2, 29 differences between them of over 0.2 eV (0.87 on average) were 58% off, and 86% had the right sign. So rev-vdW-DF2 missed our pass mark (0.2 eV and 25%, with differences under 50% off and 85% right in sign). RPBE met it. Trends between faces are barely tested. No measured case had a halogen, a precursor or a large ligand, or was on Mo or a silicide.", "In all 26 whole reactions that were checked against tabulated enthalpies (of metal halides, carbonyls and RuO₄), all four methods put the way from the gaseous precursor to the film too far uphill, by a mean 1.6 to 1.9 eV a molecule (47% to 57% of the mean size). Their spread doesn't show this error, and how it's shared among the steps is unknown.", "That check is of clean faces. Among spectators only two values were checked, water's binding among O on Ru and CO's barrier to burning among O on Rh (with 0.44 of a layer, against the measured 0.5), and the mean absolute error was 0.18 eV (20% of the mean size) in rev-vdW-DF2, 0.33 (37%) in r²SCAN+rVV10, 0.18 (21%) in optB88-vdW and 0.27 (30%) in RPBE. These are too few for a pass.", "A lower arrangement may exist. A fragment that is no step's reactant has seldom had such a start.", "Of 161 random states and tops on covered faces, a search twice as long from another seed found one lower by over 0.1 eV for 29 (18%), by 1.12 eV at most, and only a higher one for 25. It found one for 1 of the 2 that had none.", "In 14 random cases with no spin in the narrower cells, VASP's r²SCAN+rVV10 gave the saddles' heights over their two ends within 0.008 eV of this program's on average (1.0% of their mean size), and 0.04 eV at worst."], "outcome": "The top is a saddle that was converged on DFT's forces, with a negative curvature along its mode. DFT relaxations from its two sides gave the structures before and after it. Those could stop at 0.05 eV/Å, so either may be a shelf and no true minimum.", "top_above_the_reactants_eV": {"covered": {"optB88-vdW": 0.17}, "clean": {"rev-vdW-DF2": 0.27, "r²SCAN+rVV10": 0.28, "optB88-vdW": 0.31, "RPBE": 0.23}}, "top_above_the_free_molecule_eV": {"covered": {"rev-vdW-DF2": -0.54, "r²SCAN+rVV10": -0.79, "optB88-vdW": -0.62, "RPBE": 1.27, "range": "2.06 eV, 256% of their mean size (0.25 eV without RPBE)", "signs": "differ, but only by RPBE's"}, "clean": {"rev-vdW-DF2": -0.85, "r²SCAN+rVV10": -1.15, "optB88-vdW": -0.76, "RPBE": 0.75}}, "rise_of_the_top_from_the_clean_face_eV": {"rev-vdW-DF2": 0.31, "r²SCAN+rVV10": 0.37, "optB88-vdW": 0.14, "RPBE": 0.51, "range": "0.37 eV, 111% of their mean size (0.23 eV without RPBE)", "signs": "agree"}, "rates": {"about": "By transition-state theory, at kT/h over the highest in free energy of the top and the two sides, with no tunnelling, diffusion or count of equivalent paths. Where two fragments meet, a constant is per site, and is to be multiplied by both coverages. The adsorbate's atoms vibrate harmonically on a rigid slab, with imaginary modes and those under 50 cm⁻¹ raised to that, which understates the entropy of what is loosely bound. They leave out the layer's own vibrations and the entropy of its arrangements. The products apart have no energy here, so no rise to them is counted.", "°C": [200, 300, 400], "forward": {"rev-vdW-DF2_zero_point_change_to_the_top_eV": -0.2, "rev-vdW-DF2_prefactor_over_the_top_at_300_°C_per_s": "2.6e+12", "log10_rate_constant_per_s": {"rev-vdW-DF2": [13.0, 13.1, 13.1], "r²SCAN+rVV10": [13.0, 13.1, 13.1], "optB88-vdW": [12.7, 12.7, 12.7], "RPBE": [5.1, 6.4, 7.4], "range": [7.9, 6.7, 5.7], "range_without_RPBE": [0.3, 0.4, 0.4]}}, "from_the_gas": {"about": "Of an ideal gas that is trapped at every collision, and then either leaves or takes this step, on 15 sites a nm². It assumes a free way to where the path begins, which may be a ready hole in the layer, so the real chance may be orders of magnitude lower.", "collisions_per_site_and_s_at_10_Pa": [5300.0, 4800.0, 4500.0], "log10_chance_per_collision_if_the_way_in_is_free": {"rev-vdW-DF2": [0.0, 0.0, 0.0], "r²SCAN+rVV10": [0.0, 0.0, 0.0], "optB88-vdW": [0.0, 0.0, 0.0], "RPBE": [-16.0, -13.7, -12.1], "range": [16.0, 13.7, 12.1], "range_without_RPBE": [0.0, 0.0, 0.0]}}}, "in_rev-vdW-DF2": {"apart": {"RuCp2*": "it lies clear of the slab", "H*": "H to 3 Ru"}, "along_the_path": {"before": {"eV_against_the_top_on_the_structures_mesh": -0.09, "parting_C6–H7_Å": 1.18, "bonded": "C to 1 Ru; H to 1 Ru"}, "top": {"eV_against_the_top_on_the_structures_mesh": 0.0, "parting_C6–H7_Å": 1.48, "bonded": "C to 1 Ru; H to 1 Ru"}, "after": {"eV_against_the_top_on_the_structures_mesh": -0.69, "parting_C6–H7_Å": 2.9, "bonded": "C to 1 Ru; H to 3 Ru"}}, "at_the_top": {"bonds_to_the_slab_Å": {"C6–Ru(s)": [2.12], "H7–Ru(s)": [1.71]}, "own_bonds_Å": {"Ru1–C2": 2.18, "Ru1–C4": 2.18, "C2–C4": 1.43, "Ru1–C6": 2.25, "C4–C6": 1.45, "Ru1–C8": 2.18, "C6–C8": 1.45, "Ru1–C10": 2.18, "C2–C10": 1.43, "C8–C10": 1.43, "Ru1–C12": 2.2, "Ru1–C14": 2.2, "C12–C14": 1.43, "Ru1–C16": 2.19, "C14–C16": 1.43, "Ru1–C18": 2.19, "C16–C18": 1.43, "Ru1–C20": 2.19, "C12–C20": 1.43, "C18–C20": 1.44}, "bader_charge_e": -0.21, "bader_charges_e": {"Ru1": 0.62, "C2": -0.11, "C4": -0.12, "C6": -0.24, "C8": -0.13, "C10": -0.11, "C12": -0.11, "C14": -0.12, "C16": -0.12, "C18": -0.1, "C20": -0.1}, "work_function_eV": {"the_layer_alone": 3.97, "with_it": 3.7}, "wavenumbers_cm-1": "730i 24 33 47 53 70 141 144 191 200 325 379 391 401 408 429 480 555 559 595 597 785 790 791 795 803 816 820 821 826 844 857 870 884 982 985 987 1005 1032 1036 1039 1086 1096 1153 1234 1263 1316 1338 1340 1359 1372 1391 1395 1502 3047 3083 3088 3088 3123 3127 3136 3136 3146", "to_the_nearest_spectators_Å": ["H17–H(l) 2.55", "C8–H(l) 2.88", "Ru1–H(l) 3.28"], "structure_Å": "Ru1 0.00 0.00 3.91; C2 -1.22 -1.78 4.22; H3 -1.09 -2.47 5.05; C4 -0.58 -1.87 2.95; H5 0.14 -2.63 2.65; C6 -1.06 -0.81 2.09; H7 0.05 -0.05 1.45; C8 -1.94 -0.01 2.92; H9 -2.47 0.88 2.59; C10 -2.07 -0.63 4.21; H11 -2.71 -0.29 5.02; C12 0.64 1.92 4.77; H13 -0.02 2.76 4.95; C14 1.39 1.68 3.57; H15 1.39 2.29 2.66; C16 2.14 0.47 3.74; H17 2.78 0.00 2.99; C18 1.86 -0.04 5.06; H19 2.28 -0.94 5.50; C20 0.94 0.86 5.69; H21 0.54 0.76 6.69; Ru(s) -0.72 -0.57 0.01; H(l) 4.91 1.33 2.54; H(l) -4.79 -0.20 2.52; H(l) -1.14 2.74 2.51"}}, "notes": ["RuCp2* is bound differently on the clean face (C to 1 Ru (×3)), so the two faces' values are of unlike states.", "Where a top lies below the reactants or the products, the barrier is only the rise to the higher of those.", "In RPBE the reactant lies above the free molecule at this structure, so barriers and rates from that state mean little there."], "doubts": ["The barrier to getting through the layer from the gas has no estimate here, and may be what limits this step."], "run_times": ["a search for a fragment's layers with the learned potential PET-MAD (180 atoms): 3,117 s on 16 vCPUs (AMD EPYC).", "anneals by molecular dynamics, and relaxations with a learned potential, and not DFT (130 atoms): 112 s on one shared H100.", "relaxations with a learned potential, and not DFT (130 atoms): 1 s on one shared H100.", "rev-vdW-DF2 relaxation of a slab in our DFT code, 4 runs (130 atoms): 353 to 556 s each on 16 vCPUs (AMD EPYC).", "rev-vdW-DF2 single point on a slab in our DFT code, with a search for lower electronic states, 4 runs (130 to 151 atoms): 64 to 2,526 s each on 16 vCPUs (AMD EPYC, Intel Xeon).", "a search for a fragment's poses with the learned potential PET-MAD (121 atoms): 428 s on 16 vCPUs (AMD EPYC).", "a search for a step's saddles with the learned potential PET-MAD, 2 runs (121 to 151 atoms): 1,082 to 4,171 s each on 16 vCPUs (AMD EPYC, Intel Xeon).", "a search for a fragment's poses among spectators with the learned potential PET-MAD (151 atoms): 937 s on 16 vCPUs (Intel Xeon).", "rev-vdW-DF2 search for a saddle and its ends in our DFT code, with the learned potential PET-MAD choosing the steps (151 atoms): 2,661 s on 16 vCPUs (AMD EPYC).", "r²SCAN+rVV10 single point on a slab in our DFT code, with a search for lower electronic states, 2 runs (130 to 151 atoms): 387 to 495 s each on 16 vCPUs (AMD EPYC).", "optB88-vdW single point on a slab in our DFT code, with a search for lower electronic states, 2 runs (130 to 151 atoms): 130 to 137 s each on 16 vCPUs (AMD EPYC, Intel Xeon).", "RPBE single point on a slab in our DFT code, with a search for lower electronic states, 2 runs (130 to 151 atoms): 87 to 336 s each on 16 vCPUs (AMD EPYC, Intel Xeon).", "rev-vdW-DF2 force constants of an adsorbate by finite differences in our DFT code, 4 runs (151 atoms): 1,785 to 3,583 s each on 16 vCPUs (Intel Xeon)."]}